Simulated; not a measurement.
{"formula": "TiAl3", "space_group": "Pm-3m", "property": "dilute substitutional solute", "of": {"solute": "Au"}, "method": {"name": "r²SCAN supercell, relaxed in a fixed cell and corrected for its strain", "program": "dft", "known_error": "In pure non-magnetic metals, plain r²SCAN missed 22 measured heats of solution by 0.13 eV on average and up to 0.5, 32 changes of volume by 0.6 Å³ and up to 3.8, with transition metals' the worst, and 18 bindings with a vacancy by 0.07 eV and up to 0.2, and all three heats at saturation were 0.3 to 0.7 eV too high; no compound was checked."}, "notes": ["One atom of Au took the place of one of Al or Ti in a supercell of 48 atoms that repeats every 9.7 Å, and the atoms were relaxed in the fixed cell. Each of two unlike sites was calculated."], "caution": "The crystal's structure or ground state is in some doubt; see the notes after the results.", "values": {"replaces": "Al", "heat_of_solution_from_its_element_eV": -1.2, "chemical_potential_of_the_replaced_atom_for_that_heat_from_its_element_eV": -0.22, "heat_of_solution_at_saturation_eV": -0.19, "change_of_volume_Å3_per_solute_atom": 0.6, "strongest_binding_with_a_neighbouring_vacancy_that_is_not_rare_at_that_chemical_potential_eV": 0.0, "that_vacancy_is_of": "Ti"}, "structure": {"cell": {"a": 3.956}, "sites": [["Ti", "1a", 0, 0, 0], ["Al", "3c", 0, 0.5, 0.5]], "relaxed_in": "r²SCAN", "starting_structure": "a calculated one from the Materials Cloud three-dimensional crystals database, as copied in the data set Massive Atomic Diversity"}, "ground_state": {"method": "r²SCAN", "program": "dft", "energy_above_hull_meV_per_atom": 33, "magnetic_order": "none"}, "notes_on_the_results": {"notes": ["Its heat of solution on Al is −1.20 eV, counted from fcc Au (space group Fm-3m), so dissolving it gives off heat. That is for the growth of the host that favours the solute most, with a chemical potential, counted from the element at 0 K, of −0.22 eV for Al, in equilibrium with solid Ti₃Al₇ from Alexandria. The heat would be −0.04 eV on Ti, in the growth that favours each. So those differences needn't be site preferences. The Au prefers the site of Al to that of Ti by 1.82 eV where the host is grown poorest in Al, and the site of Al to that of Ti by 0.94 eV where it is poorest in Ti. At saturation the heat on Al is −0.19 eV, with chemical potentials, counted from the elements at 0 K, of −1.01 eV for Au and −0.22 eV for Al, in equilibrium with solid AuAl₂ from the Materials Project and solid TiAl₂ from the Materials Project. With little or no cost even then, it may dissolve far beyond the dilute limit, or form a compound that isn't listed.", "With the Au on Al, relaxing moves the nearest atoms: 4 Ti by 0.09 Å outwards; 8 Al by 0.03 Å inwards. The Au stays on the site, and as nearest neighbours has 8 Al at 2.76 Å and 4 Ti at 2.89 Å. By the cell's stress and the host's bulk modulus, each atom of Au would swell the crystal by 0.6 Å³, or 4% of a mean atom's volume. This state has no moments, and no run started with one on the solute.", "On Ti the Au would change the volume by +4.1 Å³, and has 12 Al at 2.79 Å.", "Its binding energy with a vacancy of Ti at 2.80 Å is 0.00 eV, which is too little to tell from none. There the Au, which is on Al, moves 0.05 Å towards the empty site. With other neighbours it is −0.06 eV for Al at 2.80 Å. Each is counted from the solute and the vacancy in cells of their own, with every cell corrected for its strain. A lone vacancy takes 0.19 eV on Ti and 0.85 eV on Al, in the growth for which the heat of solution is given. A kind that takes over 0.3 eV more than the cheapest is rare, and its binding doesn't count.", "No site between the atoms was calculated. Each cell was relaxed again after the Au, or a lone vacancy's neighbour, had been pushed 0.3 Å off its place, so that no symmetry could hold it. That gained no more than 0.02 eV. A lower form may still have been missed. Zero-point motion and the entropy of vibrations are left out.", "The remaining notes are on the crystal's structure and ground state.", "The crystal lies 33 meV per atom above another structure of this formula, in space group I4/mmm."]}, "run_times": {"this_property": ["Choice of a supercell: 3 s on 16 vCPUs (Intel Xeon).", "r²SCAN single point, 3 runs (4 atoms, 2,592 k-points): 10 to 18 s each on 4 vCPUs, summing to 45 s.", "r²SCAN single point, 12 runs: from 28 s (47 atoms, 3×3×3 k-mesh, spin-polarised) to 2.6 min (47 atoms, 6×6×6 k-mesh) on 16 vCPUs (AMD EPYC), summing to 14 min.", "r²SCAN relaxation in a fixed cell, 18 runs (3×3×3 k-mesh): from 15 s to 49 s (both of those: 48 atoms, 5 steps) on 16 vCPUs (AMD EPYC), summing to 9.2 min.", "Together these used 6.2 vCPU-hours.", "Its runs, timed or not, include those on the perfect crystal, but not any shared ones behind its elements' energies and its competing phases."]}}